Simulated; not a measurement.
{"formula": "La2O2(O2)", "space_group": "C2/m", "property": "phonon spectrum", "method": {"name": "harmonic phonons by finite displacements in r²SCAN", "program": "The DFT code for the forces and phonopy 4.13 for the interpolation, with our own scripts for the force constants and sums", "known_error": "In our tests of r²SCAN on insulators without moments, the highest optical frequency at Γ, without any longitudinal shift, was typically 1.3% from the measured one (91 crystals) and the entropy at 298 K 1.2% (62), with nine in ten within about 6 and 4%, but one soft polar mode was 30% too low."}, "notes": ["The force constants are from frozen waves at 14 distinct wavevectors, on a superlattice that is at least 15 Å across.", "The LO–TO splitting is from Born charges and ε∞ found by perturbation theory with r²SCAN.", "The sums over the modes are given whether or not the crystal survives to each temperature, and leave out anharmonicity and thermal expansion.", "An instability between the calculated wavevectors could be missed, as could a weak one to a uniform strain.", "The Debye temperature is that of a Debye spectrum with the same mean frequency, and can lie far from the usual one, which rests on the sound waves.", "The dispersion's lines are in the reciprocal axes of the conventional cell, and run from Γ up to the wave that doubles the primitive cell. A point with * is interpolated, which is least sure for the lowest branches, and can make a real mode imaginary. At ζ = 0 the longitudinal modes have their shift for that direction.", "Wavevectors q are in the reciprocal axes of the conventional cell.", "The remaining notes are on the crystal's structure and ground state.", "The gap in r²SCAN is typically 20 to 30% too narrow, by our tests."], "structure": {"cell": {"a": 6.811, "b": 4.126, "c": 6.684, "beta": 97.84}, "sites": [["La", "4i", 0.2009, 0, 0.2312], ["O", "4i", 0.1533, 0, 0.8614], ["O", "4i", 0.4271, 0, 0.5728]], "relaxed_in": "r²SCAN", "starting_structure": "a calculated one from the Open Quantum Materials Database"}, "values": {"has_imaginary_modes": false, "highest_frequency_cm-1": 870, "optical_frequencies_at_gamma_cm-1": [101, 103, 197, 201, 214, 239, 261, 298, 329, 332, 359, 373, 393, 424, 870], "frequencies_at_zone_boundary_cm-1": {"q = (0, 0, 1/2)": [54, 63, 85, 89, 121, 145, 204, 213, 261, 294, 332, 346, 356, 364, 373, 404, 507, 870], "q = (1/2, 1/2, 1/2)": [86, 102, 119, 123, 189, 198, 220, 227, 237, 269, 287, 308, 309, 331, 360, 468, 500, 869], "q = (1/2, 1/2, 0)": [90, 120, 132, 134, 183, 198, 200, 231, 241, 257, 279, 290, 330, 332, 358, 477, 496, 870], "q = (1, 0, 0)": [97, 106, 133, 137, 175, 194, 199, 235, 245, 285, 295, 302, 319, 330, 372, 451, 474, 870], "q = (1, 0, 1/2)": [104, 120, 125, 126, 180, 204, 210, 240, 246, 247, 295, 299, 324, 325, 374, 441, 487, 870]}, "dispersion_cm-1": {"(ζ, 0, 0)": {"ζ = 0": [0, 0, 0, 101, 103, 197, 214, 222, 261, 274, 298, 332, 359, 373, 393, 424, 515, 870], "ζ = 1/4*": [36, 41, 69, 105, 118, 192, 216, 220, 258, 271, 299, 330, 340, 372, 386, 437, 510, 870], "ζ = 1/2": [69, 75, 117, 127, 150, 181, 205, 226, 250, 274, 291, 318, 322, 364, 373, 449, 498, 870], "ζ = 3/4*": [90, 98, 129, 143, 179, 185, 190, 236, 243, 283, 286, 305, 319, 341, 374, 451, 484, 870], "ζ = 1": [97, 106, 133, 137, 175, 194, 199, 235, 245, 285, 295, 302, 319, 330, 372, 451, 474, 870]}, "(0, ζ, 0)": {"ζ = 0": [0, 0, 0, 101, 103, 197, 201, 239, 260, 261, 298, 329, 359, 373, 393, 424, 531, 870], "ζ = 1/4*": [56, 64, 107, 116, 141, 187, 200, 235, 249, 250, 306, 310, 327, 357, 376, 468, 518, 869], "ζ = 1/2": [106, 112, 130, 168, 177, 179, 197, 208, 239, 271, 287, 297, 308, 342, 371, 480, 486, 870], "ζ = 3/4*": [116, 124, 130, 162, 182, 186, 189, 226, 243, 267, 292, 299, 315, 316, 382, 471, 472, 870], "ζ = 1": [97, 106, 133, 137, 175, 194, 199, 235, 245, 285, 295, 302, 319, 330, 372, 451, 474, 870]}, "(0, 0, ζ)": {"ζ = 0": [0, 0, 0, 101, 103, 197, 202, 214, 261, 298, 328, 332, 359, 373, 383, 393, 507, 870], "ζ = 1/8*": [18, 21, 35, 100, 101, 192, 203, 213, 261, 296, 331, 332, 358, 373, 379, 396, 507, 870], "ζ = 1/4*": [34, 40, 68, 97, 98, 179, 204, 213, 261, 295, 332, 336, 357, 373, 374, 401, 507, 870], "ζ = 3/8*": [48, 56, 88, 92, 103, 160, 204, 213, 261, 294, 332, 342, 356, 368, 373, 403, 507, 870], "ζ = 1/2": [54, 63, 85, 89, 121, 145, 204, 213, 261, 294, 332, 346, 356, 364, 373, 404, 507, 870]}}, "density_of_states": {"bin_width_cm-1": 50, "percent_of_modes": [1, 7, 15, 13, 13, 14, 13, 8, 1, 9, 2, 0, 0, 0, 0, 0, 0, 6]}, "mean_frequency_cm-1": 288, "mean_frequency_by_element_cm-1": {"La": 144, "O": 360}, "debye_temperature_of_the_mean_frequency_K": 552, "widest_gap_cm-1": 338, "branch_groups": [{"branches": 17, "range_cm-1": [0, 531], "kinetic_energy_percent": {"O": 65, "La": 35}}, {"branches": 1, "range_cm-1": [869, 870], "kinetic_energy_percent": {"O": 100}}], "zero_point_energy_meV_per_atom": 53.6, "vibrational_free_energy_meV_per_atom": {"50 K": 53, "100 K": 51, "200 K": 40, "298 K": 20, "600 K": -81, "1000 K": -271}, "vibrational_entropy_J_per_K_mol_atoms": {"50 K": 1.5, "100 K": 6.0, "200 K": 15.8, "298 K": 23.6, "600 K": 39.3, "1000 K": 51.6}, "isochoric_heat_capacity_J_per_K_mol_atoms": {"50 K": 3.6, "100 K": 10.1, "200 K": 17.8, "298 K": 20.8, "600 K": 23.7, "1000 K": 24.5}, "isochoric_specific_heat_at_298_K_J_per_g_K": 0.366, "mean_on_site_force_constant_N_per_m": {"La": 203, "O": 152}, "rms_displacement_along_one_axis_at_298_K_Å": {"La": 0.068, "O": 0.088}, "rms_displacement_along_one_axis_at_0_K_Å": {"La": 0.032, "O": 0.06}, "rms_displacement_by_axis_at_298_K_Å": {"La": {"a": 0.067, "b": 0.069, "c": 0.068}, "O": {"a": 0.085, "b": 0.092, "c": 0.087}}}, "ground_state": {"method": "r²SCAN", "program": "dft", "energy_above_hull_meV_per_atom": 0, "magnetic_order": "none"}, "notes_on_the_results": {"notes": ["The optical frequencies at Γ are without the shift of the longitudinal modes, which takes none above the highest.", "The zone's boundary is listed only where a wave doubles the cell. The softest mode there has 87% of its kinetic energy on La and 13% on O, and moves the atoms mostly along b."]}, "run_times": {"this_property": ["r²SCAN single point, 107 runs: from 7 s (6 atoms, 128 k-points) to 47 s (24 atoms, 32 k-points) on 4 vCPUs, summing to 51 min.", "r²SCAN DFPT permittivity and Born charges with their ground state (6 atoms, 108 k-points, further k-points of its own for the field's response): 6 s on 16 vCPUs (AMD EPYC).", "phonopy, phonon spectrum and thermal properties from given force constants (6 atoms): 2 s on 4 vCPUs (Intel Xeon).", "phonopy, phonon density of states from given force constants (6 atoms): 2 s on 4 vCPUs (AMD EPYC).", "phonopy, phonon dispersion from given force constants (6 atoms): 2 s on 4 vCPUs (AMD EPYC).", "Together these used 3.4 vCPU-hours."]}}